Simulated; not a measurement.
{"property": "adsorption energy", "adsorbate": "Br", "adsorbate_name": "bromine atom", "adsorbate_formula": "Br", "surface": "bare NiAl(110)", "series": ["Adsorption of single atoms on bare NiAl(110), changing the element", "Adsorption of Br on bare silicides and aluminides, changing the compound"], "definition": "The energy of the slab with one adsorbate, less those of the relaxed clean slab and the free adsorbate, so that a negative one means binding. It has no zero-point, thermal or spin–orbit term.", "method": "Plane-wave PAW DFT, with a dipole correction and Gaussian smearing of 0.2 eV, extrapolated to none. r²SCAN+rVV10 relaxed the slabs at a cutoff of 570 eV with a shifted 2×2 mesh, and their energies are single points with a Γ-centred 3×3 mesh. rev-vdW-DF2, vdW-DF2 and RPBE each relaxed the lowest structure and its references again, with no search of its own (so a looser form may be lower in it) and with the slab scaled to its own lattice, at 510 eV (570 for vdW-DF2). The free adsorbate is in a box, at Γ with 0.01 eV of smearing. The DFT code's cutoffs are the middle of a smooth edge, and its single points have its search for lower electronic states. The slab's runs have no spin, and that with the adsorbate was tested for a magnetic state.", "slab": "The slab was cut from the bulk crystal, with 4 atomic layers. The lowest 2 are held at the bulk's places. Its cell has 32 Ni and 32 Al, and one adsorbate on one side, which is 1.08 per nm².", "search": "The learned potential PET-MAD with D3 and another learned potential proposed poses from 128 starts and 8 further moves. DFT took a few steps in 7 trials, and went on to relax 2. The search didn't look for reactions with the surface or for sites beneath it, which may lie lower. Starts were put in contact, so a barrier may lie between the gas and a structure here.", "known_errors": "Against 21 measured energies of atoms, CH₃, CO and NO on late transition metals, most at a higher coverage than ours, r²SCAN+rVV10 failed our check. It missed them by 0.55 eV on average (23% of their mean), always binding too strongly, and changes between like cases by 0.14 eV (38%). The other methods' errors in the energies were 20% in rev-vdW-DF2, 8% in vdW-DF2 and 8% in RPBE. For CO and NO alone r²SCAN+rVV10's error was 51%, and it put CO on another site on 4 of 5 metals where it is measured on top. None of those adsorbates had Br. Against the RPA on its own structures, on Cu, Ru, Mo and TiN, r²SCAN+rVV10 bound molecules more strongly by 0.42 eV on average (44%, in 38 cases), and atoms and radicals by 0.45 eV (12%, in 17). rev-vdW-DF2 did so by 21% and 13%. In 70 random cases, two searches that were at least as thorough as this one differed by over 0.05 eV in five (by up to 1.2 eV, or about 50%), and in a sixth only one of them found a minimum with the molecule whole. So a lower structure is missed in a few per cent or more. In 25 cases, 1.3 to 2 times the area moved the energy by 0.02 eV on average (1%), and 0.19 at most. On ten metallic faces two more held layers moved CO's and O's energies by 0.06 eV on average (2%), and by 0.13 at most.", "adsorption_energy_eV": {"r²SCAN+rVV10": -3.09, "rev-vdW-DF2": -2.97, "vdW-DF2": -2.52, "RPBE": -2.49}, "the_same_from_half_of_Br2_eV": {"r²SCAN+rVV10": -1.92, "rev-vdW-DF2": -1.73, "vdW-DF2": -1.47, "RPBE": -1.37}, "in_r²SCAN+rVV10": {"geometry": {"about": "A bond here is a distance within 0.4 Å of the sum of two covalent radii, or 0.3 Å with H.", "binding": "It is bonded to 1 Al and 2 Ni of the surface, in a hollow with no atom of the next layer beneath it.", "bonds_to_the_surface": {"adsorbate Br to surface Ni": {"ang": [2.55, 2.55], "bond_index_ICOBI": [0.16, 0.15]}, "adsorbate Br to surface Al": {"ang": [2.53], "bond_index_ICOBI": [0.51]}}, "height_of_its_lowest_Br_over_the_outermost_Al_and_Ni_ang": 1.99, "largest_move_in_the_slab_but_for_H_ang": {"Al": 0.11}, "shortest_distance_to_its_periodic_images_ang": 9.9}, "parts_of_the_energy_eV": {"straining_the_slab": 0.13, "joining_the_two_in_those_shapes": -3.22}, "rVV10's_term_within_the_whole_eV": -0.19, "bader_charges_e": {"net_on_the_adsorbate's_atoms": -0.62, "at_its_closest_bonds_before_and_after": {"surface Ni": [-1.8, -1.47], "surface Al": [1.51, 1.75]}}, "work_function_clean_and_covered_eV": [4.87, 4.75], "d_band_centre_of_the_clean_site_from_the_fermi_level_eV": {"Ni": -1.65}, "moments_muB": {"free_adsorbate": 1.0, "clean_slab": 0.0, "slab_with_the_adsorbate": 0.0, "of_which_on_the_adsorbate_by_hirshfeld": 0.0}, "vibrations": {"about": "Harmonic and unscaled. The slab is fixed but for atoms bonded to the adsorbate (unless 6.5 or more times as heavy as their partner), so some modes are partly the slab's. The zero-point change is with all of it fixed. The adsorbed list has only modes with over 12% of their kinetic energy on the adsorbate. Modes against the surface are rough, and those under 100 cm⁻¹ aren't listed.", "rougher_modes_mostly_of_the_slab's_atom_that_also_stretch_the_bond": [{"per_cm": 328, "largest_share_of_one_Al–Br_bond's_stretching": 0.77, "share_of_kinetic_energy_on_the_adsorbate": 0.05}, {"per_cm": 182, "largest_share_of_one_Br–Ni_bond's_stretching": 0.4, "share_of_kinetic_energy_on_the_adsorbate": 0.07}, {"per_cm": 177, "largest_share_of_one_Br–Ni_bond's_stretching": 0.29, "share_of_kinetic_energy_on_the_adsorbate": 0.0}], "change_of_zero_point_energy_on_adsorption_eV": 0.02}, "other_relaxed_structures": [{"binding": "It is bonded to 2 Al and 1 Ni of the surface, in a hollow with no atom of the next layer beneath it.", "closest_bonds": ["adsorbate Br to surface Ni, 2.49 Å", "adsorbate Br to surface Al, 2.65 Å"], "energy_from_the_same_zero_eV": -3.0}], "structure": {"about": "In Å, from the slab's nearest atom, with z along the outward normal.", "cell_ang": [[11.43, 0.0, 0.0], [-5.715, 8.082, 0.0], [0.0, 0.0, 23.0]], "adsorbate": ["Br 0.00 -1.67 1.91"], "nearest_atoms_of_the_slab": ["Al 0.00 0.00 0.00", "Ni 1.44 -2.15 -0.14", "Ni -1.44 -2.15 -0.14", "Al 0.00 -4.22 -0.05", "Al -2.89 -0.09 -0.01", "Al 2.89 -0.10 -0.02", "Al 0.00 -2.12 -2.09", "Al 2.88 -4.15 0.02", "Al -2.88 -4.15 0.01", "Ni -1.45 1.93 -0.20"]}}, "as_the_other_functionals_relaxed_it": {"rev-vdW-DF2": {"lattice_longer_by_percent": 0.8, "bond_from_its_Br_to_Al_ang": 2.54}, "vdW-DF2": {"lattice_longer_by_percent": 2.8, "binding": "It is bonded to 1 Al of the surface.", "bond_from_its_Br_to_Al_ang": 2.4}, "RPBE": {"lattice_longer_by_percent": 2.1, "bond_from_its_Br_to_Al_ang": 2.55}}, "orbital_levels_from_the_vacuum_eV": {"about": "An empty level within 1.2 eV of the vacuum is left out.", "r²SCAN+rVV10": {"free_adsorbate": {"highest_filled": -7.73, "lowest_empty": -6.78}}}, "runs_below": "They are those on the slab with its adsorbate, and any that ran out of memory. The references' had like inputs, and are left out with their warnings. The first steps were stopped after six on purpose, which the DFT code can call a failure.", "run_times": ["relaxations with a learned potential, and not DFT (65 atoms): 3 s on one shared H100.", "search for poses with the learned potential PET-MAD-S 1.6.0 and D3 (65 atoms): 231 s on 16 vCPUs (AMD EPYC).", "r²SCAN+rVV10 first steps from several poses in the DFT code, 2 runs (65 atoms): 287 to 354 s each on 8 vCPUs (AMD EPYC, Intel Xeon).", "r²SCAN+rVV10 forces at displaced structures, for vibrations, in the DFT code, 2 runs (65 atoms): 574 to 723 s each on 8 vCPUs (AMD EPYC).", "r²SCAN+rVV10 single point, 2 runs (65 atoms): 160 to 1,263 s each on 8 vCPUs (AMD EPYC).", "rev-vdW-DF2 relaxation (65 atoms): 38 s on 8 vCPUs (AMD EPYC).", "rev-vdW-DF2 single point (65 atoms): 97 s on 8 vCPUs (Intel Xeon).", "vdW-DF2 relaxation (65 atoms): 181 s on 8 vCPUs (AMD EPYC).", "vdW-DF2 single point (65 atoms): 44 s on 8 vCPUs (AMD EPYC).", "RPBE relaxation (65 atoms): 50 s on 8 vCPUs (AMD EPYC).", "RPBE single point (65 atoms): 42 s on 8 vCPUs (AMD EPYC)."]}